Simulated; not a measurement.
{"formula": "Sm3Mn4Sn4", "space_group": "Immm", "property": "Bader charges", "method": {"name": "r²SCAN, with Bader's analysis of the density", "program": "our DFT code", "known_error": "In our tests on ten compounds of lanthanides with 4f in the core, our DFT code's charge on the lanthanide was 0.03 to 0.08 e higher than VASP's, and no other element's differed by more."}, "notes": ["Sites are numbered by element in the order of the structure's list, and are given only where an element's atoms differ by 0.05 e or more.", "A Bader charge is not an oxidation state: in a salt it's usually smaller, and in an alloy it also counts how the atoms share the space.", "Our own script averages the atoms' charges, and gives any maximum of the density on a bond between two like atoms of a non-metal or metalloid to those atoms.", "Electrons between the atoms, as in an electride, count as an atom's unless the density has a maximum there.", "The values leave out spin–orbit coupling.", "The remaining notes are on the crystal's structure and ground state.", "Sm is calculated as trivalent, with its 4f electrons held in the core, so their moment and levels are left out. Its PAW file is pslibrary's, regenerated with an added f projector that was set by agreement with VASP.", "The ground state's values with spin–orbit coupling are our DFT code's without it, plus the changes that VASP finds in r²SCAN, since our DFT code can't add it with our PAW files that hold 4f electrons in the core.", "r²SCAN can give a metal moments that are too large, or that the real one lacks, and can choose the wrong order.", "r²SCAN's large moments on Mn made several metals' volumes over 5% too large in our tests."], "structure": {"cell": {"a": 4.566, "b": 7.484, "c": 14.919}, "sites": [["Sm", "2a", 0, 0, 0], ["Sm", "4j", 0.5, 0, 0.3746], ["Mn", "8l", 0, 0.3122, 0.3254], ["Sn", "4h", 0, 0.1972, 0.5], ["Sn", "4i", 0, 0, 0.2179]], "relaxed_in": "r²SCAN", "starting_structure": "a calculated one from the Materials Project"}, "values": {"mean_charges_e": {"Sm": 1.42, "Mn": 0.23, "Sn": -1.29}, "charges_of_unlike_sites_e": {"Sm1": 1.48, "Sm2": 1.39, "Sn1": -1.33, "Sn2": -1.26}, "mean_basin_volumes_Å3": {"Sm": 20.7, "Mn": 17.1, "Sn": 31.1}}, "ground_state": {"method": "r²SCAN", "program": "our DFT code", "energy_above_hull_meV_per_atom": 0, "magnetic_order_without_4f_moments": "antiferromagnetic"}, "run_times": {"this_property": ["Our DFT code, r²SCAN single point with Bader charges (11 atoms, 432 k-points, spin-polarised): 85 s on 16 vCPUs (AMD EPYC)."]}}